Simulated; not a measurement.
{"material": "amorphous Al₀.₇Hf₀.₃O₁.₂N₀.₃ on monolayer MoS₂", "family": "amorphous insulators on monolayer channels", "design": {"channel": "MoS2", "host": "Al", "guest": "Hf", "share": 0.3, "nitrogen": 0.2}, "what": "one periodic stack of amorphous Al₀.₇Hf₀.₃O₁.₂N₀.₃ and monolayer MoS₂, with two interfaces", "formula": "Al37Hf16Mo12H8N17O66S24", "method": "A stack is periodic, with one perfect trigonal prismatic sheet of 12 formula units between the two faces of a film of the insulator. The film was melted and quenched alone by the learned potential PET-MAD, with every mass set to 25 u, and four hydrogens on each face, which extra anions balance (two H₂O in an oxide). Restraints kept it within 21 Å, the anions apart, and each hydrogen on an anion near its face. That potential, with D3's dispersion, laid the sheet on the film and set the stack's height. Then r²SCAN+rVV10 relaxed its atoms for up to about eight steps at Γ, and r²SCAN at one other k-point lined up the sheet and the film's middle by the potentials at their atoms. The insulator's edges are medians over 6 cells of the glass alone, which PET-MAD quenched and r²SCAN relaxed. They are from PBE0 with 1/ε∞ of exact exchange, in one snapshot of PET-MAD's zero-point and 300 K vibrations. The sheet is cut from the 2H crystal, as r²SCAN+rVV10 relaxes that. Its edges are the free sheet's in HSE06, each moved as spin–orbit coupling moves r²SCAN's. The code is our DFT code, but for the crystal, the spin–orbit shifts and the glass's ε∞, which are VASP's.", "check_against_measurements": {"summary": "This method failed its check, against 20 barriers for holes by photoemission on MoS₂ and WS₂ of one or more layers. A change of insulator was 1.31 eV off (root mean square), where 0.5 was allowed and predicting no change gives 1.28. The values were 1.0 eV off, and the worst, one each of TiO₂ and ZnO, 2.5 eV. Three changes of channel on silica were 0.95 eV off, against 0.57. Six conduction edges by internal photoemission were from 0.4 eV too low to 1.4 eV too high. These figures are from before hydrogen was tethered to the anions in the melt. The channel's gap, which the barrier for electrons subtracts, is unchecked, as are the density, the permittivity and the bonds.", "properties": {}}, "caveats": ["The barriers rest on the dipoles of the film's faces, which the potential and the assumed amount of hydrogen set, and the standard errors leave that out. The potential feels no long-range field, and nothing keeps a film unpolarised. So a stack's barriers are for the film's middle, between faces whose own can differ by 2 eV. An insulator that is grown on a sheet may meet it quite differently, and its screening of the sheet's gap isn't included.", "A stack has a gap if r²SCAN gives it over 0.3 eV at its one k-point. The others are averaged in, and the mean is unsound if they are the majority.", "By our own rule, a cell is partly crystallised if its cations' strongest Bragg peak is over half a perfect crystal's. Glassy ones have 0.15 to 0.4 of it, and some lie between.", "The hybrid's gaps of these glasses can miss those of real films by about 2 eV either way. Silica's is 9.9 eV against a measured 8.9 (Afanas'ev and Stesmans, 2000).", "The quick quench leaves defects in some films, such as molecules of water, or silicon with under four anions."], "against_photoemission": "This very pair wasn't compared. In the check's Al₀.₇₁Hf₀.₂₉O₁.₆₅ on multilayer MoS₂, the barrier for holes is 0.25 eV below one group's measured value. Nitrogen moves the valence edge, and this design may miss by another amount.", "this_stack": {"electron_barrier_ev": 1.953, "hole_barrier_ev": 1.328, "r2scan_gap_at_one_k_point_ev": 1.968}, "mean_of_all_stacks": {"electron_barrier_ev": 2.07, "hole_barrier_ev": 1.207, "percent_with_a_gap": 100.0}, "partly_crystallised": false, "strongest_bragg_peak_of_the_cations": 0.181, "closest_pair_across_without_hydrogen": {"atoms": "S–O", "angstrom": 2.95}, "hydrogens_on_no_anion": 0, "oxygens_with_two_or_more_hydrogens": 0, "quench_ps": 13.8, "structure_from_learned_potential": {"lattice_angstrom": [[11.0, 0.0, 0.0], [-5.5, 9.526, 0.0], [0.0, 0.0, 24.29]], "sites_fractional": [["Mo", 0.1601, 0.6447, 0.0661], ["S", 0.8247, 0.3116, 0.0022], ["S", 0.8254, 0.3105, 0.13], ["Mo", 0.3259, 0.9785, 0.0666], ["S", 0.991, 0.6432, 0.0037], ["S", 0.9927, 0.6457, 0.1301], ["Mo", 0.159, 0.1443, 0.0662], ["S", 0.8265, 0.8115, 0.0018], ["S", 0.825, 0.812, 0.1298], ["Mo", 0.3263, 0.4777, 0.0653], ["S", 0.9921, 0.1439, 0.0019], ["S", 0.9915, 0.1444, 0.1298], ["Mo", 0.4922, 0.8117, 0.0654], ["S", 0.1588, 0.4774, 0.0018], ["S", 0.1607, 0.4775, 0.1291], ["Mo", 0.4925, 0.3119, 0.0667], ["S", 0.1595, 0.978, 0.0027], ["S", 0.159, 0.9788, 0.1305], ["Mo", 0.6594, 0.6452, 0.0655], ["S", 0.3263, 0.3103, 0.0018], ["S", 0.3253, 0.312, 0.1301], ["Mo", 0.8247, 0.977, 0.0657], ["S", 0.4919, 0.6447, 0.0012], ["S", 0.4925, 0.6455, 0.129], ["Mo", 0.6579, 0.1441, 0.0663], ["S", 0.3252, 0.8123, 0.0022], ["S", 0.3263, 0.8114, 0.1301], ["Mo", 0.824, 0.4774, 0.0668], ["S", 0.4926, 0.1465, 0.0029], ["S", 0.4922, 0.1453, 0.1309], ["Mo", 0.992, 0.8125, 0.0665], ["S", 0.6587, 0.4772, 0.0023], ["S", 0.6584, 0.4794, 0.1305], ["Mo", 0.9924, 0.311, 0.0657], ["S", 0.6586, 0.9785, 0.0018], ["S", 0.6584, 0.9773, 0.1297], ["Al", 0.2899, 0.883, 0.4583], ["O", 0.157, 0.0089, 0.7946], ["Al", 0.7918, 0.737, 0.3966], ["O", 0.3177, 0.1446, 0.6639], ["O", 0.647, 0.9837, 0.4548], ["Al", 0.0171, 0.885, 0.837], ["Al", 0.0089, 0.376, 0.4296], ["O", 0.1586, 0.117, 0.4867], ["O", 0.1938, 0.413, 0.7144], ["Hf", 0.1584, 0.4722, 0.2969], ["Al", 0.0567, 0.9647, 0.4459], ["O", 0.0807, 0.2712, 0.5938], ["O", 0.3396, 0.5751, 0.5597], ["O", 0.5544, 0.981, 0.5746], ["O", 0.3386, 0.5864, 0.4416], ["Al", 0.4582, 0.5974, 0.2888], ["N", 0.4198, 0.0655, 0.4769], ["N", 0.2862, 0.4093, 0.8319], ["O", 0.8595, 0.2151, 0.4133], ["Hf", 0.6386, 0.7698, 0.8044], ["Al", 0.445, 0.4034, 0.812], ["Al", 0.6303, 0.9607, 0.6358], ["N", 0.7914, 0.1228, 0.6539], ["O", 0.9608, 0.2622, 0.2907], ["Hf", 0.3741, 0.7769, 0.5866], ["Al", 0.4546, 0.0495, 0.5496], ["O", 0.768, 0.7285, 0.5958], ["O", 0.4879, 0.6656, 0.7412], ["O", 0.8649, 0.514, 0.8377], ["O", 0.1662, 0.8636, 0.6903], ["O", 0.4846, 0.7646, 0.331], ["Hf", 0.4959, 0.7774, 0.4294], ["N", 0.7039, 0.9632, 0.7719], ["O", 0.6111, 0.5551, 0.8089], ["Al", 0.0012, 0.9109, 0.3269], ["Al", 0.3387, 0.5745, 0.8686], ["Al", 0.5275, 0.5039, 0.3821], ["N", 0.2712, 0.6645, 0.6559], ["O", 0.5571, 0.781, 0.6151], ["O", 0.023, 0.4616, 0.6414], ["Al", 0.6633, 0.8636, 0.3082], ["Hf", 0.6063, 0.0829, 0.746], ["O", 0.6858, 0.2209, 0.2545], ["O", 0.6136, 0.6988, 0.3945], ["N", 0.4064, 0.0476, 0.7699], ["O", 0.3752, 0.8593, 0.4001], ["O", 0.2183, 0.62, 0.887], ["Hf", 0.8135, 0.6101, 0.7787], ["Al", 0.1879, 0.1701, 0.8277], ["O", 0.8617, 0.5498, 0.5281], ["Hf", 0.0957, 0.6317, 0.8325], ["O", 0.0227, 0.7535, 0.7804], ["N", 0.1748, 0.6554, 0.3227], ["O", 0.5571, 0.4454, 0.536], ["Al", 0.2371, 0.5667, 0.5012], ["O", 0.3552, 0.4932, 0.3462], ["O", 0.0256, 0.423, 0.8092], ["Al", 0.5202, 0.5381, 0.7078], ["O", 0.0155, 0.4593, 0.2314], ["N", 0.8737, 0.4947, 0.7276], ["Al", 0.0074, 0.644, 0.4823], ["O", 0.5029, 0.9138, 0.6909], ["Al", 0.7965, 0.6189, 0.6422], ["O", 0.3147, 0.5383, 0.2458], ["N", 0.4462, 0.4869, 0.6387], ["O", 0.1303, 0.3885, 0.4784], ["O", 0.609, 0.1872, 0.3742], ["O", 0.7049, 0.5427, 0.404], ["N", 0.9733, 0.5221, 0.4242], ["Hf", 0.8818, 0.0768, 0.7283], ["N", 0.2367, 0.7253, 0.7659], ["Al", 0.2696, 0.4137, 0.412], ["O", 0.5643, 0.5141, 0.3072], ["O", 0.5392, 0.2255, 0.5639], ["Hf", 0.3887, 0.2456, 0.4905], ["Al", 0.1107, 0.1422, 0.5554], ["Al", 0.3816, 0.7419, 0.7186], ["N", 0.105, 0.8289, 0.4613], ["Hf", 0.2242, 0.4552, 0.6374], ["O", 0.9711, 0.6601, 0.6279], ["Al", 0.5922, 0.1063, 0.3067], ["Al", 0.8903, 0.9146, 0.607], ["Al", 0.4267, 0.1892, 0.7234], ["O", 0.0585, 0.0465, 0.3778], ["O", 0.1063, 0.3472, 0.375], ["O", 0.8862, 0.9396, 0.678], ["Al", 0.1411, 0.3703, 0.7824], ["O", 0.3488, 0.7792, 0.4999], ["Al", 0.5959, 0.1192, 0.4427], ["N", 0.0838, 0.7955, 0.8846], ["Al", 0.7592, 0.9292, 0.4939], ["O", 0.6149, 0.7443, 0.2516], ["O", 0.0752, 0.9874, 0.5961], ["Hf", 0.791, 0.3244, 0.6686], ["O", 0.4467, 0.3605, 0.74], ["O", 0.3834, 0.2364, 0.8426], ["Al", 0.8908, 0.1904, 0.5873], ["N", 0.5885, 0.2238, 0.6892], ["O", 0.8358, 0.3232, 0.5737], ["N", 0.4015, 0.3631, 0.4272], ["O", 0.6828, 0.2945, 0.473], ["O", 0.0651, 0.0515, 0.878], ["O", 0.6047, 0.7579, 0.5025], ["O", 0.7064, 0.4423, 0.6194], ["N", 0.8753, 0.0308, 0.5515], ["Hf", 0.5595, 0.6236, 0.5674], ["Hf", 0.7601, 0.3963, 0.3942], ["Al", 0.2058, 0.9745, 0.6337], ["O", 0.414, 0.0167, 0.8911], ["O", 0.948, 0.7495, 0.361], ["Al", 0.2204, 0.9, 0.7611], ["Hf", 0.0824, 0.6419, 0.6941], ["Al", 0.7032, 0.3825, 0.5388], ["O", 0.6537, 0.2297, 0.8157], ["O", 0.7108, 0.0358, 0.3232], ["O", 0.8268, 0.8882, 0.3319], ["O", 0.506, 0.7168, 0.8641], ["Al", 0.9669, 0.5215, 0.5806], ["O", 0.3031, 0.2448, 0.5663], ["Hf", 0.919, 0.1341, 0.3535], ["Al", 0.4707, 0.1359, 0.8379], ["Al", 0.0077, 0.6183, 0.353], ["O", 0.7097, 0.6208, 0.7048], ["Al", 0.3464, 0.8142, 0.3282], ["O", 0.8358, 0.8008, 0.8197], ["O", 0.0815, 0.9426, 0.265], ["O", 0.1102, 0.6007, 0.5342], ["O", 0.8288, 0.2403, 0.7438], ["N", 0.8571, 0.4608, 0.3218], ["O", 0.8626, 0.8757, 0.4498], ["Hf", 0.4711, 0.3163, 0.6194], ["O", 0.4254, 0.9701, 0.2931], ["Al", 0.8406, 0.3653, 0.7948], ["Al", 0.8549, 0.3442, 0.269], ["O", 0.0605, 0.1838, 0.7804], ["O", 0.3039, 0.9291, 0.588], ["H", 0.607, 0.7585, 0.2128], ["H", 0.6509, 0.528, 0.2915], ["H", 0.0325, 0.55, 0.2196], ["H", 0.1792, 0.9718, 0.2606], ["H", 0.0294, 0.0687, 0.9116], ["H", 0.1813, 0.8657, 0.8995], ["H", 0.0251, 0.7485, 0.9187], ["H", 0.4489, 0.9534, 0.8967]]}, "structure_after_r2scan": {"lattice_angstrom": [[11.0, 0.0, 0.0], [-5.5, 9.526, 0.0], [0.0, 0.0, 24.29]], "sites_fractional": [["Mo", 0.1852, 0.6261, 0.0678], ["S", 0.8493, 0.2922, 0.0037], ["S", 0.8499, 0.2915, 0.1322], ["Mo", 0.3514, 0.9599, 0.0687], ["S", 0.0171, 0.6251, 0.0043], ["S", 0.0184, 0.6288, 0.131], ["Mo", 0.1846, 0.1263, 0.0687], ["S", 0.8503, 0.793, 0.0034], ["S", 0.8505, 0.7929, 0.1325], ["Mo", 0.3499, 0.4583, 0.0682], ["S", 0.0173, 0.1257, 0.0044], ["S", 0.0168, 0.1265, 0.1325], ["Mo", 0.5172, 0.7926, 0.0683], ["S", 0.1846, 0.4592, 0.0034], ["S", 0.183, 0.4585, 0.1318], ["Mo", 0.5175, 0.2926, 0.069], ["S", 0.1862, 0.9614, 0.0044], ["S", 0.1842, 0.9596, 0.1329], ["Mo", 0.6844, 0.6258, 0.0679], ["S", 0.3512, 0.2921, 0.0041], ["S", 0.3503, 0.2927, 0.1332], ["Mo", 0.8498, 0.9589, 0.0682], ["S", 0.5166, 0.6253, 0.0038], ["S", 0.517, 0.6247, 0.132], ["Mo", 0.6834, 0.1256, 0.0686], ["S", 0.3518, 0.794, 0.0039], ["S", 0.3507, 0.7921, 0.1329], ["Mo", 0.8501, 0.4587, 0.0683], ["S", 0.5182, 0.1271, 0.0049], ["S", 0.5172, 0.1257, 0.1335], ["Mo", 0.0178, 0.7944, 0.0678], ["S", 0.6835, 0.4583, 0.004], ["S", 0.6847, 0.46, 0.133], ["Mo", 0.0169, 0.2931, 0.0677], ["S", 0.6833, 0.9593, 0.004], ["S", 0.6837, 0.9589, 0.1329], ["Al", 0.283, 0.8886, 0.4577], ["O", 0.1514, 0.0102, 0.7943], ["Al", 0.785, 0.7282, 0.4048], ["O", 0.3091, 0.1483, 0.6646], ["O", 0.642, 0.9906, 0.4546], ["Al", 0.0103, 0.8877, 0.8367], ["Al", 0.0051, 0.3877, 0.426], ["O", 0.1525, 0.1217, 0.4882], ["O", 0.1829, 0.4159, 0.713], ["Hf", 0.145, 0.4776, 0.294], ["Al", 0.0497, 0.9712, 0.4468], ["O", 0.0721, 0.2751, 0.5928], ["O", 0.3336, 0.5799, 0.5583], ["O", 0.5478, 0.987, 0.5745], ["O", 0.3418, 0.5944, 0.4403], ["Al", 0.4512, 0.5991, 0.2882], ["N", 0.413, 0.07, 0.4768], ["N", 0.2828, 0.4207, 0.8302], ["O", 0.8495, 0.2342, 0.4085], ["Hf", 0.6335, 0.7768, 0.8041], ["Al", 0.4385, 0.4106, 0.8103], ["Al", 0.6247, 0.9646, 0.635], ["N", 0.7836, 0.1284, 0.6536], ["O", 0.9489, 0.2683, 0.2878], ["Hf", 0.3679, 0.7825, 0.5855], ["Al", 0.4479, 0.0549, 0.5496], ["O", 0.7613, 0.7328, 0.5938], ["O", 0.4846, 0.6726, 0.7403], ["O", 0.8547, 0.5158, 0.837], ["O", 0.1578, 0.8655, 0.6898], ["O", 0.4674, 0.7644, 0.33], ["Hf", 0.492, 0.7865, 0.4249], ["N", 0.6987, 0.9689, 0.7705], ["O", 0.6052, 0.5613, 0.8077], ["Al", 0.9988, 0.9243, 0.3268], ["Al", 0.332, 0.5857, 0.8652], ["Al", 0.5137, 0.492, 0.3774], ["N", 0.2668, 0.6673, 0.6547], ["O", 0.5521, 0.7867, 0.6126], ["O", 0.0166, 0.4666, 0.6397], ["Al", 0.6612, 0.86, 0.3164], ["Hf", 0.6001, 0.0877, 0.7442], ["O", 0.675, 0.2173, 0.2558], ["O", 0.6326, 0.7328, 0.3828], ["N", 0.4003, 0.0506, 0.769], ["O", 0.3661, 0.8635, 0.3989], ["O", 0.2092, 0.6249, 0.8868], ["Hf", 0.8072, 0.615, 0.7782], ["Al", 0.1815, 0.1709, 0.826], ["O", 0.8556, 0.5548, 0.5268], ["Hf", 0.0854, 0.6323, 0.8318], ["O", 0.0169, 0.7575, 0.7814], ["N", 0.1616, 0.6588, 0.3207], ["O", 0.5524, 0.4513, 0.5352], ["Al", 0.2356, 0.5758, 0.4988], ["O", 0.3601, 0.4973, 0.3473], ["O", 0.0179, 0.4246, 0.8099], ["Al", 0.5183, 0.5467, 0.7067], ["O", 0.0028, 0.4676, 0.2304], ["N", 0.872, 0.4996, 0.728], ["Al", 0.0022, 0.6498, 0.4814], ["O", 0.4961, 0.9174, 0.6899], ["Al", 0.7913, 0.625, 0.6399], ["O", 0.3052, 0.5368, 0.2462], ["N", 0.4426, 0.4945, 0.6378], ["O", 0.1278, 0.3982, 0.4741], ["O", 0.5956, 0.1914, 0.3742], ["O", 0.6875, 0.5395, 0.4067], ["N", 0.9667, 0.5323, 0.4217], ["Hf", 0.8764, 0.0826, 0.7274], ["N", 0.2305, 0.7276, 0.7654], ["Al", 0.2631, 0.4185, 0.4116], ["O", 0.5591, 0.5108, 0.304], ["O", 0.5305, 0.2311, 0.5637], ["Hf", 0.3829, 0.2504, 0.4913], ["Al", 0.1072, 0.1487, 0.5564], ["Al", 0.3754, 0.7453, 0.7176], ["N", 0.098, 0.8344, 0.4602], ["Hf", 0.2203, 0.4589, 0.636], ["O", 0.965, 0.6637, 0.6266], ["Al", 0.5797, 0.1035, 0.3082], ["Al", 0.8828, 0.9183, 0.6057], ["Al", 0.4194, 0.1938, 0.7235], ["O", 0.0454, 0.0526, 0.3808], ["O", 0.1022, 0.3578, 0.3715], ["O", 0.8758, 0.9438, 0.6767], ["Al", 0.1352, 0.375, 0.7817], ["O", 0.3428, 0.784, 0.4984], ["Al", 0.5892, 0.1248, 0.4428], ["N", 0.0667, 0.7922, 0.8861], ["Al", 0.7501, 0.932, 0.4938], ["O", 0.6041, 0.7514, 0.2554], ["O", 0.0685, 0.9926, 0.5967], ["Hf", 0.7849, 0.3303, 0.6674], ["O", 0.4415, 0.3675, 0.7386], ["O", 0.3758, 0.242, 0.84], ["Al", 0.8823, 0.1941, 0.5865], ["N", 0.5818, 0.2322, 0.6885], ["O", 0.8283, 0.3272, 0.5728], ["N", 0.3912, 0.3615, 0.427], ["O", 0.674, 0.2997, 0.473], ["O", 0.0608, 0.0554, 0.8774], ["O", 0.5975, 0.7585, 0.4981], ["O", 0.7014, 0.4478, 0.6181], ["N", 0.8657, 0.034, 0.5514], ["Hf", 0.5515, 0.6276, 0.5651], ["Hf", 0.7525, 0.3962, 0.3935], ["Al", 0.1992, 0.9786, 0.6339], ["O", 0.4064, 0.0238, 0.8908], ["O", 0.9278, 0.7557, 0.3597], ["Al", 0.2137, 0.9014, 0.7603], ["Hf", 0.0759, 0.6432, 0.6924], ["Al", 0.6955, 0.3892, 0.5383], ["O", 0.6469, 0.2338, 0.8145], ["O", 0.6911, 0.0305, 0.3314], ["O", 0.8483, 0.9379, 0.3126], ["O", 0.4997, 0.7278, 0.8632], ["Al", 0.9608, 0.5252, 0.5788], ["O", 0.2976, 0.2524, 0.5677], ["Hf", 0.9084, 0.1408, 0.3501], ["Al", 0.4644, 0.141, 0.8367], ["Al", 0.9945, 0.6265, 0.3508], ["O", 0.7071, 0.6248, 0.7035], ["Al", 0.3341, 0.8168, 0.3268], ["O", 0.8299, 0.8064, 0.8189], ["O", 0.1097, 0.9468, 0.2744], ["O", 0.1045, 0.6042, 0.5322], ["O", 0.8224, 0.2443, 0.743], ["N", 0.8423, 0.469, 0.3199], ["O", 0.8556, 0.8747, 0.4528], ["Hf", 0.4656, 0.3206, 0.6208], ["O", 0.41, 0.9748, 0.2931], ["Al", 0.8334, 0.3686, 0.7939], ["Al", 0.8414, 0.3493, 0.2682], ["O", 0.0571, 0.1886, 0.7801], ["O", 0.2969, 0.9343, 0.5878], ["H", 0.6612, 0.753, 0.2253], ["H", 0.647, 0.5231, 0.29], ["H", 0.0197, 0.5604, 0.2216], ["H", 0.2075, 0.9728, 0.2755], ["H", 0.0295, 0.0728, 0.912], ["H", 0.1614, 0.8587, 0.9038], ["H", 0.0008, 0.7411, 0.9179], ["H", 0.4375, 0.9569, 0.8958]]}, "definitions": "The barrier for holes is the channel's valence edge less the insulator's, and that for electrons is the insulator's conduction edge less the channel's. By our own rule, the glass's valence edge passes over one filled level for every 20 anions, which in oxides usually puts it 0.2 to 0.7 eV under the highest, and with nitrogen can put it further. Its conduction edge passes over up to as many empty levels that are spread over fewer than ten atoms.", "run_times": ["r²SCAN and HSE06 on the channel in our DFT code, 2 runs (3 to 12 atoms): 8 to 30 s each on 16 vCPUs (AMD EPYC, Intel Xeon).", "melt, quench and vibrations of the glass with PET-MAD, 6 runs (115 atoms): 2,195 to 2,621 s each on 4 vCPUs (AMD EPYC).", "r²SCAN relaxation of the glass in our DFT code, 6 runs (115 atoms): 187 to 512 s each on 16 vCPUs (AMD EPYC, Intel Xeon).", "levels of the glass in our DFT code, once with HSE06 and twice with dielectric-dependent PBE0, 6 runs (115 atoms): 289 to 539 s each on 16 vCPUs (AMD EPYC).", "melt and quench of the film with PET-MAD, 16 runs (144 atoms): 1,880 to 2,794 s each on 4 vCPUs (AMD EPYC).", "relaxation of the sheet on the film with PET-MAD and D3, 16 runs (180 atoms): 492 to 664 s each on 4 vCPUs (AMD EPYC).", "r²SCAN+rVV10 relaxation of the stack in our DFT code, 16 runs (180 atoms): 69 to 248 s each on 16 vCPUs (AMD EPYC, Intel Xeon)."]}